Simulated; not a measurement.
{"formula": "Sc3TiSn2C2", "space_group": "P3m1", "property": "relaxed structure and formation energy", "method": {"name": "r²SCAN", "program": "dft", "known_error": "On alloys and other crystals with few anions or none in our tests, it missed measured formation enthalpies by 0.05 eV per atom and volumes by 1.5% on average. Its competing phases and elements may have used any of our builds. Put on one zero, their energies agreed within 0.13 meV per atom in nine of ten, but about one magnetic run in fifty ended in another state."}, "notes": ["A learned potential took the relaxation's first steps, and DFT finished it. No distortion of lower symmetry was looked for, except any that an order of spins or orbitals brings, so the crystal may be unstable against one.", "The values with spin–orbit coupling rest on a further run, with no atom moved. All the others leave it out.", "The hull is built from a list of measured and predicted phases of these elements, in the same method. Most of those were relaxed by a learned potential and then loosely by DFT, which in a few left the potential's cell as it was.", "In our tests the cohesive energies of 22 transition metals missed by 0.4 eV per atom on average, and a compound carries its elements' errors in proportion.", "The states at the Fermi level are averaged over about 0.1 eV.", "A label such as Sc1 counts that element's sites, in the structure's order.", "Our list of phases has no other structure of this formula, so none was compared.", "r²SCAN puts grey tin, the reference for Sn, about 0.1 eV per atom too far below white tin, the metal (against the real difference in Mehl et al., arXiv:2010.07168). So a metal's formation energy can be about 0.1 eV too high for each Sn atom, as our fit to measured intermetallics also finds, with a wide scatter. That changes its energy above the hull only where elemental Sn is a competing phase."], "structure": {"cell": {"a": 3.314, "c": 14.52}, "sites": [["Sc", "1a", 0, 0, 0], ["Sc", "1a", 0, 0, 0.3418], ["Sc", "1b", "1/3", "2/3", 0.5097], ["Ti", "1b", "1/3", "2/3", 0.8406], ["Sn", "1a", 0, 0, 0.6828], ["Sn", "1b", "1/3", "2/3", 0.1699], ["C", "1c", "2/3", "1/3", 0.4262], ["C", "1c", "2/3", "1/3", 0.9119]], "relaxed_in": "r²SCAN", "before_relaxation": {"source": "a calculated one from the Open Quantum Materials Database", "space_group": "P3m1", "cell": {"a": 3.312, "c": 14.639}, "sites": [["Sc", "1a", 0, 0, 0], ["Sc", "1a", 0, 0, 0.343], ["Sc", "1b", "1/3", "2/3", 0.5099], ["Ti", "1b", "1/3", "2/3", 0.8423], ["Sn", "1a", 0, 0, 0.6845], ["Sn", "1b", "1/3", "2/3", 0.1703], ["C", "1c", "2/3", "1/3", 0.4268], ["C", "1c", "2/3", "1/3", 0.9132]]}}, "values": {"formation_energy_eV_per_atom": -0.779, "energy_above_hull_meV_per_atom": 36, "cohesive_energy_eV_per_atom": 5.59, "band_gap_eV": 0.0, "states_at_fermi_level_per_eV_per_atom": 0.4, "unenhanced_sommerfeld_coefficient_mJ_per_K2_per_mol_of_atoms": 0.93, "density_g_per_cm3": 5.34, "volume_Å3_per_atom": 17.27, "magnetic_order": "none", "formation_energy_with_spin_orbit_eV_per_atom": -0.78, "band_gap_with_spin_orbit_eV": 0.0, "states_at_fermi_level_with_spin_orbit_per_eV_per_atom": 0.4, "dimensions_of_bonding": 3, "is_polar": true, "nearest_neighbours_Å": {"Ti–C": 2.18, "Sc–C": 2.27, "Ti–Sn": 2.99, "Sc–Sn": 3.12}, "neighbours": {"Sc1": "3 C at 2.30 Å, 3 Ti at 3.00 Å, 3 Sn at 3.12 Å and 6 Sc at 3.31 Å", "Sc2 and Sc3": "3 C at 2.27 Å, 9 Sc at 3.10 to 3.31 Å and 3 Sn at 3.14 to 3.16 Å", "Ti": "3 C at 2.18 Å, 3 Sn at 2.99 Å, 3 Sc at 3.00 Å and 6 Ti at 3.31 Å", "Sn1": "3 Ti at 2.99 Å, 3 Sc at 3.16 Å and 6 Sn at 3.31 Å [anticuboctahedron]", "Sn2": "6 Sc (3 at 3.12 and 3 at 3.14 Å) and 6 Sn at 3.31 Å [anticuboctahedron]", "C1": "6 Sc at 2.27 Å [CSc₆ octahedron, angles 86 to 94°]", "C2": "3 Ti at 2.18 Å and 3 Sc at 2.30 Å [CTi₃Sc₃ octahedron, angles 84 to 99°]"}, "lowest_mixture_of_other_formulas": [{"formula": "Sc4Sn2C", "space_group": "I4/mmm", "share_of_atoms": 0.438, "formation_energy_eV_per_atom": -0.855, "structure_is_from": "Alexandria"}, {"formula": "TiC", "space_group": "Fm-3m", "share_of_atoms": 0.25, "formation_energy_eV_per_atom": -0.98, "structure_is_from": "the Materials Project"}, {"formula": "Sc2SnC", "space_group": "P6_3/mmc", "share_of_atoms": 0.25, "formation_energy_eV_per_atom": -0.786, "structure_is_from": "OQMD"}, {"formula": "Sn", "share_of_atoms": 0.062}], "energy_above_that_mixture_meV_per_atom": 36}, "notes_on_the_results": {"notes": ["Through its 3 C, Sc1 shares edges with 3 Ti, and corners with 6 Sc (Sc–C–Sc 92°) and 3 Ti. Through their 3 C, Sc2 and Sc3 each share edges with 3 Sc, and corners with 9 Sc (Sc–C–Sc 94 to 180°). Through its 3 C, Ti shares edges with 3 Sc, and corners with 3 Sc and 6 Ti (Ti–C–Ti 99°). That count leaves out Sn.", "The formation energy is relative to hcp Sc (ferromagnetic in r²SCAN, unlike the real metal; the moments lower that metal by about 40 meV per Sc atom), ω-Ti (lower in r²SCAN than its usual form), grey Sn and graphite.", "No lower state came from starting with parallel or opposed spins."]}, "run_times": {"relaxation_and_ground_state": ["The learned potential PET-MAD, first guess at the structure, which DFT may not use (8 atoms): 14 s on 4 vCPUs (AMD EPYC).", "r²SCAN single point, 7 runs (8 atoms): from 7 s (288 k-points, light settings) to 23 s (900 k-points) on 4 vCPUs (AMD EPYC), summing to 1.7 min.", "r²SCAN single point, 3 runs (16 atoms, spin-polarised, light settings): from 7 s to 24 s (both of those: 144 k-points) on 16 vCPUs (AMD EPYC), summing to 52 s.", "r²SCAN relaxation (8 atoms, 288 k-points, 6 steps): 26 s on 4 vCPUs (AMD EPYC).", "r²SCAN relaxation (8 atoms, 900 k-points, 4 steps): 10 s on 16 vCPUs (AMD EPYC).", "r²SCAN single point with band energies (8 atoms, 432 k-points, bands at 182 k-points): 11 s on 16 vCPUs (AMD EPYC).", "r²SCAN single point with density of states (8 atoms, 162 k-points, 1,296-point k-mesh for the density of states): 18 s on 4 vCPUs (AMD EPYC).", "r²SCAN+SOC single point with density of states (8 atoms, 162 k-points, 1,296-point k-mesh for the density of states): 15 s on 16 vCPUs (AMD EPYC).", "Together these used 34 vCPU-minutes."]}}